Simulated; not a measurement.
{"material": "amorphous LaAlO₃", "defect": "interstitial C", "method": "These results are calculated by density functional theory, in the hybrid HSE06 unless a key names another functional. The film is modelled by 6 periodic cells, with no surface, which were chosen from 8 for a low energy and a wide gap. First the learned potential PET-MAD-S 1.6 quenched them from the melt at about 60 K/ps, with springs to keep hot anions from pairing. r²SCAN then aged each by keeping whichever of over 100 local disturbances lowered it, and r²SCAN+rVV10 relaxed it to zero stress. Plain r²SCAN then relaxed its atoms once more. Each site is a random hollow of a cell. The film only relaxes about the defect, and isn't melted or annealed with it, so an impurity that was there during growth may be bonded otherwise. The search can move the defect by a bond or more, and to another place at each charge. Our plane-wave PAW DFT code relaxed each charge at fixed volume and spin, first in r²SCAN (500 eV) from distorted starts and from the neighbouring charges' structures, and then in HSE06 (450 eV) from the best of those, at the k-point (¼, ¼, ¼), with Γ too for the band edges. Spin–orbit coupling and zero-point motion are left out. Charged cells have Kumagai and Oba's correction, and vertical levels that of Gake et al., both in our own code, with the film's dielectric constants from perturbation theory in r²SCAN, at Γ in one to three of its cells.", "known_error": "In our tests, mostly on vacancies, H and main-group guests in oxides and nitrides, a site's thermodynamic level in HSE06 moved by 0.05 eV in VASP at the same structures (root mean square), by 0.2 in a cell four times as large, and by 0.2 with 60% more starts, which moved a mean of six sites by 0.1. Most hardly moved, and a few by 1 eV or more. Those starts moved HSE06's vertical levels by 0.4 eV, and formation energies in both HSE06 and r²SCAN by 0.2, apart from two sites in Si₃N₄. Where we compared them, HSE06's gaps of such cells lay from about 1.5 eV under measured ones (SiO₂ and AlN) to about 1 over (Nb₂O₅), so whether a level near an edge is in a real film's gap isn't settled.", "check_against_measurements": "In HSE06, eleven vertical levels in amorphous oxides were 0.9 eV from measured absorption, photoemission and detrapping energies (root mean square), which misses our bar of 0.6, though an absorption also has the attraction that these leave out. The error in a change was 1.2 eV, against 2.1 for predicting none. HSE06's thermodynamic levels in two silicate glasses failed against redox potentials in melts: under 80% of pairs were in order, and changes were worse than predicting none. A melt compensates each charge and these cells don't, and the errors follow the defect's charge, by about 1 eV for each unit.", "definitions": "A level is the Fermi level at which two relaxed charges are equal in energy, whatever barrier lies between them. A vertical level keeps the atoms of its first charge, and has no attraction between electron and hole. Each method's edges are its own highest filled and lowest empty levels of the same cell with nothing added. They can be tail states, and they and the film's own traps can lie on the miscoordinated atoms that a fast quench leaves. U is the level at which a charge gains an electron less that at which it loses one. It is given only at sites where every carrier is on or beside the defect, and the spin on the C changes in both steps with no bond between anions made or broken, so its mean needn't be the difference of the mean levels. A carrier counts as spread if under about half of it lies in a sphere of 15 atoms' volume. So small a cell can't hold a shallow, hydrogen-like state. A state with no unpaired electron is spin-restricted. Each method has its own state of each charge, which is the lowest that it found, except that one with a spread carrier has to be 0.7 eV lower to count, and one with a carrier trapped elsewhere 0.5 eV. Charges that weren't tried can be lower, as the film itself can trap further carriers. A bond is any contact within 0.45 Å of the covalent radii's sum that no third atom bridges at over 80°. Formation energies have the Fermi level at the method's own valence edge, and exchange atoms with graphite. They leave out what the glass itself gained, where undoing the defect shows a gain. If the C held all the change, its formal valence would be the charge. An atom's spin or share is that in its Voronoi cell.", "charges_tried": ["+4", "+3", "+2", "+1", "0", "−1", "−2", "−3", "−4"], "site": "6 of 6", "place_angstrom": [0.67, 1.49, 1.94], "the_host_cells_atoms_by_number_of_bonds_in_r2scan": {"Al": {"4": 16, "5": 5}, "La": {"6": 9, "7": 7, "8": 5}, "O": {"3": 21, "4": 41, "5": 1}}, "structure_before_relaxing_made_from_the_r2scan_host": {"lattice_angstrom": [[11.279, -0.109, -0.594], [-0.114, 11.239, 0.121], [-0.589, 0.108, 11.997]], "positions_angstrom": {"Al1": [9.94, 8.57, 10.46], "Al2": [1.31, 3.86, 5.98], "Al3": [10.45, 3.43, 3.3], "Al4": [5.85, 9.24, 1.19], "Al5": [0.14, 8.69, 5.21], "Al6": [9.59, 3.07, 6.33], "Al7": [3.1, 6.09, 8.29], "Al8": [7.46, 5.96, 12.18], "Al9": [9.51, 1.26, 1.74], "Al10": [6.97, 2.63, 9.95], "Al11": [7.73, 1.95, 4.01], "Al12": [1.02, 6.56, 10.64], "Al13": [4.09, 8.03, -1.28], "Al14": [3.2, 5.83, 5.51], "Al15": [5.57, 4.39, 4.13], "Al16": [6.9, 6.48, 2.33], "Al17": [8.65, 10.23, 0.07], "Al18": [3.39, 0.26, 1.31], "Al19": [0.38, 6.06, 7.49], "Al20": [2.9, 1.43, 7.67], "Al21": [5.07, 5.32, 10.15], "La22": [3.29, 6.24, 1.86], "La23": [3.0, 9.24, 7.44], "La24": [2.47, 3.36, 10.62], "La25": [6.49, 8.39, 9.4], "La26": [5.67, 3.47, 7.23], "La27": [9.36, 8.52, 7.25], "La28": [5.06, 0.09, 10.19], "La29": [9.08, 5.77, 5.07], "La30": [-0.38, 6.76, 2.0], "La31": [3.41, 9.26, 3.7], "La32": [6.19, -0.03, 6.46], "La33": [8.96, 0.56, 8.91], "La34": [5.91, 2.95, 1.12], "La35": [8.55, 9.72, 3.63], "La36": [10.47, 3.39, 11.4], "La37": [0.28, 0.66, 5.88], "La38": [0.44, 10.24, 2.09], "La39": [1.14, 11.13, 10.22], "La40": [2.35, 2.95, 2.93], "La41": [5.87, 7.34, 5.69], "La42": [8.49, 5.42, 9.06], "O43": [10.05, 6.24, 7.57], "O44": [7.8, 10.11, 7.71], "O45": [4.28, 4.52, 11.52], "O46": [10.02, 9.05, 0.05], "O47": [1.57, 4.68, 1.62], "O48": [5.45, 8.87, -0.49], "O49": [0.56, 2.77, 4.67], "O50": [4.42, 1.54, 6.82], "O51": [6.34, 4.17, 9.41], "O52": [10.55, 2.68, 1.72], "O53": [10.29, 0.15, 2.89], "O54": [5.69, 7.78, 2.22], "O55": [6.78, 5.72, 3.92], "O56": [6.08, 1.93, 11.24], "O57": [4.24, 6.98, 9.54], "O58": [7.68, 0.33, 4.65], "O59": [6.68, 1.51, 8.58], "O60": [2.32, 4.55, 4.65], "O61": [10.34, 9.75, 5.46], "O62": [2.46, 0.36, 2.83], "O63": [4.8, 9.48, 5.58], "O64": [2.11, 10.65, 0.44], "O65": [2.74, 9.44, 9.84], "O66": [7.03, 6.85, 7.61], "O67": [8.15, 7.94, 5.11], "O68": [3.2, 1.43, 9.42], "O69": [1.76, 11.21, 7.68], "O70": [3.74, 1.91, 0.81], "O71": [6.9, 5.05, 1.28], "O72": [7.93, 1.84, 2.27], "O73": [5.0, 10.03, 8.38], "O74": [-0.17, 7.5, 11.46], "O75": [1.76, 8.05, 2.31], "O76": [3.71, 7.02, 6.89], "O77": [9.73, 0.44, 0.22], "O78": [6.35, 2.88, 4.53], "O79": [10.95, 4.28, 6.1], "O80": [9.6, 5.23, -0.3], "O81": [10.29, 5.15, 3.21], "O82": [9.19, 2.9, 4.52], "O83": [7.48, 9.91, 1.35], "O84": [4.47, 4.18, 2.79], "O85": [6.51, 6.32, 10.75], "O86": [10.36, 9.87, 9.31], "O87": [1.48, 6.78, 8.87], "O88": [7.29, 10.44, 10.52], "O89": [0.49, 1.96, 10.84], "O90": [10.61, 8.47, 3.05], "O91": [1.66, 9.57, 5.23], "O92": [8.7, 2.83, 9.94], "O93": [10.01, 1.5, 6.92], "O94": [2.48, 7.03, 11.57], "O95": [4.65, 10.42, 1.75], "O96": [8.7, 7.77, 9.56], "O97": [3.88, 4.6, 8.82], "O98": [0.07, 7.25, 6.17], "O99": [4.83, 4.97, 5.63], "O100": [0.63, 4.86, 10.64], "O101": [8.22, 4.0, 6.88], "O102": [8.39, 7.03, 1.53], "O103": [3.68, 6.97, 4.21], "O104": [1.99, 5.31, 6.94], "O105": [1.78, 2.51, 6.96], "C106": [0.67, 1.49, 1.94]}}, "gap_in_hse06_ev": 5.2, "gap_in_r2scan_ev": 4.15, "levels": [{"charges": "+4/+3", "above_valence_edge_in_hse06_ev": 3.24, "below_conduction_edge_in_hse06_ev": 1.96, "above_valence_edge_in_r2scan_ev": 2.33}, {"charges": "+3/+2", "above_valence_edge_in_hse06_ev": 1.35, "below_conduction_edge_in_hse06_ev": 3.85, "above_valence_edge_in_r2scan_ev": 0.64}, {"charges": "+2/+1", "above_valence_edge_in_hse06_ev": 3.22, "below_conduction_edge_in_hse06_ev": 1.98, "above_valence_edge_in_r2scan_ev": 2.39}, {"charges": "+1/0", "above_valence_edge_in_hse06_ev": 3.43, "below_conduction_edge_in_hse06_ev": 1.77, "above_valence_edge_in_r2scan_ev": 2.64}, {"charges": "0/−1", "above_valence_edge_in_hse06_ev": 3.47, "below_conduction_edge_in_hse06_ev": 1.73, "above_valence_edge_in_r2scan_ev": 2.59}, {"charges": "−1/−2", "above_valence_edge_in_hse06_ev": 4.1, "below_conduction_edge_in_hse06_ev": 1.1, "above_valence_edge_in_r2scan_ev": 3.35}, {"charges": "−2/−3", "above_valence_edge_in_hse06_ev": 4.64, "below_conduction_edge_in_hse06_ev": 0.56, "above_valence_edge_in_r2scan_ev": 3.79}, {"charges": "−3/−4", "above_valence_edge_in_hse06_ev": 4.03, "below_conduction_edge_in_hse06_ev": 1.17, "above_valence_edge_in_r2scan_ev": 3.27}, {"charges": "+4/+2", "above_valence_edge_in_hse06_ev": 2.3, "below_conduction_edge_in_hse06_ev": 2.9, "above_valence_edge_in_r2scan_ev": 1.49}, {"charges": "−2/−4", "above_valence_edge_in_hse06_ev": 4.33, "below_conduction_edge_in_hse06_ev": 0.87, "above_valence_edge_in_r2scan_ev": 3.53}], "vertical_levels": [{"from_charge": "+3", "to_charge": "+4", "above_valence_edge_in_hse06_ev": 0.31, "below_conduction_edge_in_hse06_ev": 4.9}, {"from_charge": "+3", "to_charge": "+2", "above_valence_edge_in_hse06_ev": 4.5, "below_conduction_edge_in_hse06_ev": 0.7}, {"from_charge": "+2", "to_charge": "+1", "above_valence_edge_in_hse06_ev": 4.66, "below_conduction_edge_in_hse06_ev": 0.54}, {"from_charge": "+1", "to_charge": "+2", "above_valence_edge_in_hse06_ev": 1.37, "below_conduction_edge_in_hse06_ev": 3.83}, {"from_charge": "+1", "to_charge": "0", "above_valence_edge_in_hse06_ev": 4.61, "below_conduction_edge_in_hse06_ev": 0.59}, {"from_charge": "0", "to_charge": "+1", "above_valence_edge_in_hse06_ev": 2.21, "below_conduction_edge_in_hse06_ev": 2.99}, {"from_charge": "−1", "to_charge": "0", "above_valence_edge_in_hse06_ev": 2.17, "below_conduction_edge_in_hse06_ev": 3.03}, {"from_charge": "−1", "to_charge": "−2", "above_valence_edge_in_hse06_ev": 5.2, "below_conduction_edge_in_hse06_ev": 0.0}, {"from_charge": "−2", "to_charge": "−1", "above_valence_edge_in_hse06_ev": 2.23, "below_conduction_edge_in_hse06_ev": 2.97}, {"from_charge": "−3", "to_charge": "−2", "above_valence_edge_in_hse06_ev": 2.02, "below_conduction_edge_in_hse06_ev": 3.18}, {"from_charge": "−3", "to_charge": "−4", "above_valence_edge_in_hse06_ev": 4.85, "below_conduction_edge_in_hse06_ev": 0.35}, {"from_charge": "−4", "to_charge": "−3", "above_valence_edge_in_hse06_ev": 3.02, "below_conduction_edge_in_hse06_ev": 2.18}], "u_by_charge_in_hse06_ev": {"+3": -1.89, "+2": 1.87, "+1": 0.21, "0": 0.04, "−1": 0.63, "−2": 0.53, "−3": -0.6}, "states_in_hse06": [{"charge": "+4", "unpaired_electrons": 0, "lowest_of_the_charges_tried_at_fermi_levels": "below 2.30 eV", "formation_energy_in_r2scan_ev": -4.21, "correction_included_in_hse06_ev": 1.67, "bonds_of_the_added_C": "O at 1.26, O at 1.28, O at 1.31 Å", "unpaired_electrons_tried_in_either_method": [0], "starts": {"HSE06": 1, "r²SCAN": 11}, "largest_force_ev_per_angstrom": 0.015, "relaxed_positions_of_atoms_that_moved_over_0.15_angstrom": {"Al2": [1.29, 3.83, 6.28], "Al3": [10.54, 3.35, 3.72], "Al4": [5.76, 9.46, 1.34], "Al6": [9.44, 2.84, 6.22], "Al8": [7.36, 6.11, 11.95], "Al9": [7.82, 0.86, 0.81], "Al11": [7.53, 1.88, 3.86], "Al12": [1.03, 6.74, 10.71], "Al14": [3.41, 5.89, 5.3], "Al15": [5.74, 4.52, 4.02], "Al16": [6.91, 6.77, 2.21], "Al17": [8.32, 9.22, 0.09], "Al18": [3.3, 0.39, 1.46], "Al19": [0.41, 6.36, 7.7], "Al21": [5.05, 5.25, 9.93], "La24": [2.14, 3.55, 9.8], "La25": [6.5, 8.31, 9.15], "La28": [5.04, -0.06, 10.14], "La30": [-0.32, 6.51, 2.11], "La31": [3.42, 9.38, 3.84], "La34": [5.57, 3.27, 0.89], "La37": [0.43, 0.59, 6.0], "La38": [0.59, 9.95, 1.99], "La40": [2.45, 3.0, 3.13], "La41": [5.97, 7.42, 5.53], "O45": [4.03, 4.45, 11.13], "O46": [10.05, 9.26, -0.01], "O47": [1.43, 4.81, 1.89], "O48": [5.47, 8.81, -0.27], "O49": [0.77, 2.61, 4.78], "O51": [6.33, 3.99, 9.44], "O52": [10.62, 2.48, 1.97], "O53": [10.37, 0.37, 2.67], "O54": [6.02, 8.24, 2.58], "O55": [6.94, 5.84, 3.74], "O56": [6.4, 1.71, 11.44], "O57": [4.18, 7.08, 9.43], "O58": [7.46, 0.24, 4.46], "O59": [6.7, 1.34, 8.69], "O60": [2.32, 4.6, 5.04], "O62": [2.34, 0.29, 2.95], "O64": [2.09, 10.82, 0.47], "O65": [2.92, 9.61, 9.99], "O66": [7.16, 6.81, 7.44], "O70": [3.64, 2.07, 1.21], "O71": [6.73, 5.43, 1.1], "O72": [7.37, 1.87, 2.11], "O74": [-0.1, 7.69, 11.61], "O76": [3.39, 6.95, 6.71], "O77": [9.63, 1.01, 0.67], "O79": [10.75, 3.97, 5.69], "O81": [10.19, 4.99, 3.22], "O82": [9.1, 2.54, 4.42], "O83": [7.42, 10.33, 1.24], "O84": [4.5, 4.34, 2.79], "O85": [6.49, 6.26, 10.46], "O87": [1.48, 7.14, 8.95], "O88": [7.22, 10.09, 10.6], "O89": [0.48, 2.12, 10.67], "O93": [9.94, 1.34, 6.92], "O95": [4.57, 10.57, 1.85], "O97": [4.07, 4.74, 8.47], "O99": [5.03, 5.13, 5.52], "O100": [0.52, 5.05, 10.69], "O102": [8.1, 7.57, 0.94], "O103": [3.84, 7.02, 4.03], "O104": [1.59, 5.08, 7.62], "O105": [1.79, 2.52, 7.32], "C106": [-1.07, 1.39, 2.41]}}, {"charge": "+3", "unpaired_electrons": 1, "carriers": "on or beside the defect", "formation_energy_in_r2scan_ev": -1.88, "correction_included_in_hse06_ev": 0.94, "bonds_of_the_added_C": "O at 1.28, O at 1.38, O at 1.46, La at 3.27 Å", "atoms_with_most_spin": [{"atom": "C106", "spin": 0.55}, {"atom": "O47", "spin": 0.19, "from_the_added_atom_angstrom": 1.3, "bonds": "C at 1.28, La at 2.61, La at 2.99 Å"}], "unpaired_electrons_tried_in_either_method": [1], "starts": {"HSE06": 1, "r²SCAN": 26}, "largest_force_ev_per_angstrom": 0.04, "relaxed_positions_of_atoms_that_moved_over_0.15_angstrom": {"Al2": [1.25, 4.02, 6.37], "Al3": [10.43, 3.5, 3.63], "Al4": [5.9, 9.07, 1.14], "Al6": [9.35, 2.93, 6.17], "Al7": [3.04, 6.03, 8.42], "Al8": [7.52, 5.82, 12.1], "Al9": [9.32, 1.26, 1.8], "Al11": [7.52, 1.78, 3.93], "Al12": [1.15, 6.66, 10.92], "Al14": [3.34, 5.87, 5.38], "Al15": [5.72, 4.41, 4.09], "Al16": [6.98, 6.33, 2.22], "Al18": [3.58, 0.17, 1.26], "Al19": [0.52, 6.55, 7.75], "Al20": [2.85, 1.3, 7.43], "La22": [3.48, 6.22, 1.9], "La23": [2.96, 9.14, 7.62], "La24": [2.53, 3.29, 10.45], "La34": [5.84, 2.86, 0.99], "La35": [8.43, 9.64, 3.65], "La37": [0.06, 0.67, 5.84], "La38": [0.29, 10.41, 2.26], "La39": [1.21, 11.15, 10.46], "La40": [3.27, 2.47, 4.22], "O43": [10.08, 6.26, 7.32], "O47": [1.4, 2.99, 1.95], "O48": [5.59, 8.88, -0.59], "O49": [0.66, 2.49, 4.04], "O50": [4.28, 1.58, 6.43], "O52": [10.43, 2.71, 1.85], "O53": [10.05, 0.16, 2.98], "O54": [5.7, 7.52, 2.01], "O56": [6.26, 1.97, 11.21], "O58": [7.41, 0.18, 4.59], "O60": [2.16, 4.67, 5.03], "O62": [3.3, 0.67, 2.93], "O63": [4.65, 9.37, 5.67], "O64": [1.95, 10.74, 0.78], "O65": [2.79, 9.53, 9.97], "O68": [3.21, 1.42, 9.13], "O69": [1.74, 11.09, 7.43], "O70": [4.15, 1.28, 0.02], "O71": [7.0, 4.87, 1.22], "O72": [7.71, 1.76, 2.19], "O74": [-0.13, 7.57, 11.61], "O75": [1.8, 7.66, 2.46], "O76": [3.45, 6.81, 6.88], "O78": [6.2, 2.78, 4.5], "O79": [10.79, 3.83, 5.49], "O80": [9.65, 5.13, -0.43], "O82": [9.03, 2.63, 4.39], "O87": [1.55, 7.03, 9.15], "O89": [0.48, 2.02, 10.59], "O90": [10.47, 8.35, 3.15], "O91": [1.32, 10.0, 4.57], "O92": [8.77, 2.83, 9.79], "O93": [9.82, 1.44, 6.87], "O94": [2.62, 7.19, 11.75], "O95": [4.58, 10.06, 1.73], "O98": [0.65, 7.73, 6.45], "O100": [0.92, 4.94, 11.18], "O101": [8.15, 4.07, 6.71], "O102": [8.41, 6.93, 1.41], "O103": [3.9, 6.97, 4.17], "O104": [1.51, 5.09, 7.69], "O105": [1.78, 2.39, 6.56], "C106": [0.53, 2.4, 2.67]}}, {"charge": "+2", "unpaired_electrons": 0, "carriers": "on or beside the defect", "lowest_of_the_charges_tried_at_fermi_levels": "above 2.30 eV and below 3.22 eV", "formation_energy_in_r2scan_ev": -1.24, "correction_included_in_hse06_ev": 0.66, "bonds_of_the_added_C": "O at 1.27, O at 1.35 Å", "unpaired_electrons_tried_in_either_method": [0, 2], "starts": {"HSE06": 1, "r²SCAN": 37}, "largest_force_ev_per_angstrom": 0.045, "relaxed_positions_of_atoms_that_moved_over_0.15_angstrom": {"La23": [3.09, 9.2, 7.29], "La24": [2.68, 3.39, 10.6], "La36": [10.41, 3.57, 11.55], "La38": [0.34, 10.29, 2.26], "La39": [1.18, 10.85, 9.82], "O47": [1.45, 4.81, 1.74], "O64": [1.92, 11.35, 0.27], "O65": [2.66, 9.27, 9.78], "O75": [1.74, 8.26, 2.25], "O77": [9.74, 0.34, 0.37], "O87": [1.48, 6.62, 8.91], "O89": [0.24, 1.61, 10.98], "O95": [4.53, 10.36, 1.54], "O100": [0.76, 4.71, 10.76], "C106": [1.31, 1.25, 0.13]}}, {"charge": "+1", "unpaired_electrons": 1, "carriers": "on or beside the defect", "lowest_of_the_charges_tried_at_fermi_levels": "above 3.22 eV and below 3.43 eV", "formation_energy_in_r2scan_ev": 1.15, "correction_included_in_hse06_ev": 0.19, "bonds_of_the_added_C": "O at 1.35, O at 1.40, La at 2.64, La at 2.73 Å", "atoms_with_most_spin": [{"atom": "C106", "spin": 0.57}, {"atom": "O47", "spin": 0.15, "from_the_added_atom_angstrom": 1.3, "bonds": "C at 1.35, La at 2.47, La at 2.49, La at 2.69 Å"}], "other_minima": [{"uncorrected_energy_over_this_in_hse06_ev": 0.25, "unpaired_electrons": 1}], "unpaired_electrons_tried_in_either_method": [1], "starts": {"HSE06": 3, "r²SCAN": 37}, "largest_force_ev_per_angstrom": 0.029, "relaxed_positions_of_atoms_that_moved_over_0.15_angstrom": {"Al12": [1.09, 6.64, 10.85], "La22": [3.41, 6.42, 2.0], "La24": [2.54, 3.25, 10.74], "La31": [3.41, 9.39, 3.79], "La36": [10.22, 3.06, 11.4], "O45": [4.37, 4.41, 11.46], "O47": [1.31, 5.13, 1.74], "O65": [2.6, 9.28, 9.78], "O70": [3.9, 1.8, 0.71], "O75": [1.83, 8.21, 2.39], "O80": [9.57, 5.09, -0.39], "O87": [1.41, 6.38, 9.09], "O92": [8.69, 2.78, 9.75], "O94": [2.54, 7.12, 11.71], "O98": [0.13, 7.33, 6.31], "O100": [0.8, 4.94, 11.46], "C106": [1.8, 4.38, 0.73]}}, {"charge": "0", "unpaired_electrons": 0, "carriers": "on or beside the defect", "lowest_of_the_charges_tried_at_fermi_levels": "above 3.43 eV and below 3.47 eV", "formation_energy_in_r2scan_ev": 3.78, "bonds_of_the_added_C": "O at 1.40, O at 1.50, La at 2.51, La at 2.61, La at 2.66 Å", "other_minima": [{"uncorrected_energy_over_this_in_hse06_ev": 0.12, "unpaired_electrons": 2}, {"uncorrected_energy_over_this_in_hse06_ev": 0.16, "unpaired_electrons": 2}], "unpaired_electrons_tried_in_either_method": [0, 2], "starts": {"HSE06": 3, "r²SCAN": 40}, "largest_force_ev_per_angstrom": 0.017, "relaxed_positions_of_atoms_that_moved_over_0.15_angstrom": {"Al12": [1.09, 6.6, 10.83], "La24": [2.51, 3.25, 10.83], "La36": [10.3, 3.18, 11.44], "O45": [4.39, 4.41, 11.46], "O47": [1.19, 5.11, 1.77], "O65": [2.61, 9.29, 9.75], "O70": [3.9, 1.8, 0.75], "O75": [1.75, 8.22, 2.37], "O87": [1.42, 6.38, 9.06], "O89": [0.39, 1.96, 10.69], "O92": [8.71, 2.8, 9.79], "O94": [2.54, 7.13, 11.68], "O100": [0.81, 4.92, 11.44], "C106": [1.87, 4.36, 0.79]}}, {"charge": "−1", "unpaired_electrons": 1, "carriers": "on or beside the defect", "lowest_of_the_charges_tried_at_fermi_levels": "above 3.47 eV and below 4.10 eV", "formation_energy_in_r2scan_ev": 6.37, "correction_included_in_hse06_ev": 0.04, "bonds_of_the_added_C": "O at 1.34, La at 2.37, La at 2.52, La at 2.66, La at 2.83 Å", "atoms_with_most_spin": [{"atom": "C106", "spin": 0.59}, {"atom": "O47", "spin": 0.18, "from_the_added_atom_angstrom": 1.3, "bonds": "C at 1.34, La at 2.37, La at 2.46, La at 2.64 Å"}, {"atom": "La40", "spin": 0.11, "from_the_added_atom_angstrom": 2.4, "bonds": "C at 2.37, O at 2.38, O at 2.43, O at 2.49, O at 2.59, O at 2.73 Å"}], "other_minima": [{"uncorrected_energy_over_this_in_hse06_ev": 0.33, "unpaired_electrons": 1}, {"uncorrected_energy_over_this_in_hse06_ev": 1.56, "unpaired_electrons": 1, "carriers": "some trapped elsewhere in the film"}], "unpaired_electrons_tried_in_either_method": [1, 3], "starts": {"HSE06": 3, "r²SCAN": 37}, "largest_force_ev_per_angstrom": 0.018, "relaxed_positions_of_atoms_that_moved_over_0.15_angstrom": {"La24": [2.39, 3.32, 10.85], "La40": [2.71, 2.72, 3.11], "O47": [1.09, 5.13, 1.46], "O52": [10.31, 2.77, 1.69], "O54": [5.67, 7.63, 2.14], "O70": [3.94, 1.74, 0.88], "O72": [7.84, 1.73, 2.35], "O78": [6.39, 2.86, 4.69], "O84": [4.67, 4.13, 2.83], "O95": [4.64, 10.24, 1.81], "C106": [1.93, 4.09, 1.34]}}, {"charge": "−2", "unpaired_electrons": 0, "carriers": "on or beside the defect", "lowest_of_the_charges_tried_at_fermi_levels": "above 4.10 eV and below 4.33 eV", "formation_energy_in_r2scan_ev": 9.72, "correction_included_in_hse06_ev": 0.23, "bonds_of_the_added_C": "O at 1.52, Al at 1.95, La at 2.36, La at 2.56, La at 2.62 Å", "other_minima": [{"uncorrected_energy_over_this_in_hse06_ev": 0.16, "unpaired_electrons": 0}], "unpaired_electrons_tried_in_either_method": [0, 2], "starts": {"HSE06": 2, "r²SCAN": 34}, "largest_force_ev_per_angstrom": 0.046, "relaxed_positions_of_atoms_that_moved_over_0.15_angstrom": {"La24": [2.58, 3.31, 10.52], "La28": [5.12, 0.25, 10.28], "La33": [9.18, 0.65, 8.97], "La34": [5.78, 2.91, 1.05], "La39": [1.27, 11.13, 10.31], "O45": [4.36, 4.43, 11.36], "O47": [1.37, 4.92, 1.77], "O56": [6.29, 2.0, 11.23], "O62": [2.38, 0.13, 2.96], "O64": [1.98, 10.55, 0.52], "O65": [2.64, 9.3, 9.79], "O68": [3.26, 1.45, 9.23], "O70": [4.09, 1.27, -0.16], "O89": [-0.01, 1.69, 10.51], "O100": [0.71, 4.76, 10.73], "C106": [3.35, 2.09, 0.89]}}, {"charge": "−3", "unpaired_electrons": 1, "carriers": "on or beside the defect", "formation_energy_in_r2scan_ev": 13.5, "correction_included_in_hse06_ev": 0.61, "bonds_of_the_added_C": "Al at 1.96, La at 2.35, La at 2.46, La at 2.86, La at 3.12 Å", "atoms_with_most_spin": [{"atom": "C106", "spin": 0.73}, {"atom": "La40", "spin": 0.1, "from_the_added_atom_angstrom": 2.4, "bonds": "O at 2.35, C at 2.35, O at 2.37, O at 2.50, O at 2.52, O at 2.76, O at 3.12 Å"}], "other_minima": [{"uncorrected_energy_over_this_in_hse06_ev": 0.17, "unpaired_electrons": 1}], "unpaired_electrons_tried_in_either_method": [1], "starts": {"HSE06": 2, "r²SCAN": 23}, "largest_force_ev_per_angstrom": 0.019, "relaxed_positions_of_atoms_that_moved_over_0.15_angstrom": {"Al4": [6.09, 8.7, 1.41], "Al8": [7.56, 5.67, 12.07], "Al16": [6.96, 5.97, 2.15], "Al18": [3.04, 0.65, 1.12], "La22": [3.25, 6.4, 1.96], "La24": [2.45, 3.47, 10.37], "La28": [5.02, 0.0, 10.56], "La31": [3.48, 9.54, 3.77], "La32": [6.17, -0.03, 6.67], "La33": [9.12, 0.66, 8.9], "La34": [5.65, 2.74, 0.99], "La35": [8.34, 9.79, 3.65], "La36": [10.56, 3.2, 11.37], "La40": [2.21, 3.14, 2.86], "La41": [5.82, 7.46, 5.53], "O45": [4.33, 4.36, 11.34], "O47": [1.32, 5.11, 1.9], "O48": [5.36, 8.82, -0.25], "O54": [5.66, 6.99, 1.67], "O55": [6.84, 5.56, 3.86], "O58": [7.6, 0.35, 4.8], "O59": [6.82, 1.6, 8.41], "O63": [4.66, 9.54, 5.82], "O64": [1.89, 10.7, 0.48], "O65": [2.71, 9.32, 9.94], "O66": [7.03, 6.99, 7.52], "O70": [4.71, 0.46, 0.66], "O71": [7.18, 4.53, 1.14], "O72": [7.82, 1.66, 2.34], "O73": [4.96, 10.02, 8.56], "O75": [1.89, 8.29, 2.35], "O80": [9.73, 5.13, -0.45], "O83": [7.64, 9.57, 1.3], "O89": [-0.12, 1.65, 10.37], "O91": [1.53, 9.7, 5.2], "O95": [5.7, 9.23, 3.06], "O102": [8.4, 6.71, 1.43], "C106": [2.56, 2.49, 0.63]}}, {"charge": "−4", "unpaired_electrons": 0, "carriers": "on or beside the defect", "lowest_of_the_charges_tried_at_fermi_levels": "above 4.33 eV", "formation_energy_in_r2scan_ev": 16.77, "correction_included_in_hse06_ev": 1.34, "bonds_of_the_added_C": "Al at 1.91, La at 2.38, La at 2.41, La at 2.72, La at 3.08 Å", "unpaired_electrons_tried_in_either_method": [0], "starts": {"HSE06": 1, "r²SCAN": 23}, "largest_force_ev_per_angstrom": 0.034, "relaxed_positions_of_atoms_that_moved_over_0.15_angstrom": {"Al4": [6.09, 8.7, 1.43], "Al8": [7.53, 5.65, 12.08], "Al13": [4.11, 7.93, -1.17], "Al16": [6.92, 5.96, 2.15], "Al18": [3.07, 0.64, 1.11], "La22": [3.22, 6.35, 1.97], "La24": [2.44, 3.46, 10.39], "La28": [4.98, -0.03, 10.62], "La31": [3.49, 9.54, 3.75], "La32": [6.17, -0.03, 6.69], "La33": [9.12, 0.66, 8.9], "La34": [5.5, 2.74, 0.96], "La35": [8.33, 9.79, 3.66], "La36": [10.58, 3.2, 11.38], "La40": [2.22, 3.08, 2.84], "La41": [5.82, 7.47, 5.52], "O45": [4.34, 4.41, 11.31], "O47": [1.26, 5.08, 1.86], "O48": [5.38, 8.78, -0.24], "O54": [5.62, 6.99, 1.69], "O55": [6.84, 5.57, 3.86], "O58": [7.6, 0.35, 4.83], "O59": [6.85, 1.61, 8.4], "O63": [4.64, 9.55, 5.82], "O64": [1.87, 10.67, 0.5], "O65": [2.71, 9.33, 9.98], "O66": [7.03, 6.99, 7.52], "O70": [4.76, 0.24, 0.8], "O71": [7.13, 4.53, 1.15], "O72": [7.83, 1.62, 2.36], "O73": [4.96, 10.01, 8.57], "O75": [1.88, 8.26, 2.36], "O80": [9.71, 5.11, -0.43], "O83": [7.63, 9.56, 1.31], "O89": [-0.15, 1.66, 10.35], "O91": [1.53, 9.69, 5.16], "O94": [2.47, 6.88, 11.58], "O95": [5.77, 9.18, 3.12], "O97": [4.03, 4.65, 8.65], "O102": [8.36, 6.7, 1.43], "C106": [2.82, 2.46, 0.59]}}]}